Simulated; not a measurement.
{"formula": "MnRu5Ga4", "space_group": "P4/mmm", "property": "relaxed structure and formation energy", "method": {"name": "r²SCAN", "program": "dft", "known_error": "On magnetic metals in our tests, it missed measured formation enthalpies by 0.08 eV per atom and volumes by 2% on average. Its competing phases and elements may have used any of our builds. Put on one zero, their energies agreed within 0.13 meV per atom in nine of ten, but about one magnetic run in fifty ended in another state."}, "notes": ["A learned potential took the relaxation's first steps, and DFT finished it. No distortion of lower symmetry was looked for, except any that an order of spins or orbitals brings, so the crystal may be unstable against one.", "The hull is built from a list of measured and predicted phases of these elements, in the same method. Most of those were relaxed by a learned potential and then loosely by DFT, which in a few left the potential's cell as it was.", "In our tests the cohesive energies of 22 transition metals missed by 0.4 eV per atom on average, and a compound carries its elements' errors in proportion.", "The states at the Fermi level are averaged over about 0.1 eV.", "A label such as Ru1 counts that element's sites, in the structure's order.", "The formation energy is relative to antiferromagnetic δ-Mn (lower in r²SCAN than its usual form), hcp Ru and α-Ga.", "Our list of phases has no other structure of this formula, so none was compared.", "r²SCAN can give a metal moments that are too large, or that the real one lacks, and can choose the wrong order."], "caution": "Some of these results are doubtful; see the notes after them.", "structure": {"cell": {"a": 2.998, "c": 14.951}, "sites": [["Mn", "1a", 0, 0, 0], ["Ru", "1d", 0.5, 0.5, 0.5], ["Ru", "2h", 0.5, 0.5, 0.0986], ["Ru", "2h", 0.5, 0.5, 0.2983], ["Ga", "2g", 0, 0, 0.2004], ["Ga", "2g", 0, 0, 0.3997]], "relaxed_in": "r²SCAN", "before_relaxation": {"source": "a calculated one from the Alexandria database", "space_group": "P4/mmm", "cell": {"a": 3.023, "c": 15.081}, "sites": [["Mn", "1a", 0, 0, 0], ["Ru", "1d", 0.5, 0.5, 0.5], ["Ru", "2h", 0.5, 0.5, 0.0965], ["Ru", "2h", 0.5, 0.5, 0.2977], ["Ga", "2g", 0, 0, 0.1987], ["Ga", "2g", 0, 0, 0.3991]]}}, "values": {"formation_energy_eV_per_atom": -0.306, "energy_above_hull_meV_per_atom": 30, "cohesive_energy_eV_per_atom": 4.91, "band_gap_eV": 0.0, "states_at_fermi_level_per_eV_per_atom": 0.64, "unenhanced_sommerfeld_coefficient_mJ_per_K2_per_mol_of_atoms": 1.51, "density_g_per_cm3": 10.37, "volume_Å3_per_atom": 13.44, "magnetic_order": "antiferromagnetic", "kind_of_order_is_decided_in_this_method": false, "net_moment_μB_per_formula_unit": 0.0, "dimensions_of_bonding": 3, "is_polar": false, "nearest_neighbours_Å": {"Mn–Ru": 2.58, "Ru–Ga": 2.58}, "neighbours": {"Mn": "8 Ru at 2.58 Å, 2 Ga at 3.00 Å and 4 Mn at 3.00 Å", "Ru1": "8 Ga at 2.60 Å and 6 Ru (4 at 3.00 and 2 at 3.02 Å)", "Ru2": "4 Mn at 2.58 Å, 4 Ga at 2.61 Å and 6 Ru (1 at 2.95, 1 at 2.99 and 4 at 3.00 Å)", "Ru3": "8 Ga (4 at 2.58 and 4 at 2.61 Å) and 6 Ru (1 at 2.99, 4 at 3.00 and 1 at 3.02 Å)", "Ga1": "8 Ru (4 at 2.58 and 4 at 2.61 Å), 5 Ga (1 at 2.98 and 4 at 3.00 Å) and 1 Mn at 3.00 Å", "Ga2": "8 Ru (4 at 2.60 and 4 at 2.61 Å) and 6 Ga (1 at 2.98 and 5 at 3.00 Å)"}, "lowest_mixture_of_other_formulas": [{"formula": "MnRu6Ga5", "space_group": "Cmmm", "share_of_atoms": 0.9, "formation_energy_eV_per_atom": -0.335, "structure_is_from": "Alexandria"}, {"formula": "Ru2MnGa", "space_group": "Fm-3m", "share_of_atoms": 0.1, "formation_energy_eV_per_atom": -0.337, "structure_is_from": "the Materials Project"}], "energy_above_that_mixture_meV_per_atom": 30}, "notes_on_the_results": {"notes": ["The magnetic order is undecided, since the lowest states are too close to rank with confidence."]}, "run_times": {"relaxation_and_ground_state": ["The learned potential PET-OMat, first guess at the structure, which DFT may not use (10 atoms): 9 s on 4 vCPUs (AMD EPYC).", "r²SCAN single point, 2 runs (10 atoms, spin-polarised): 24 s (64 k-points) and 53 s (324 k-points, light settings) on 4 vCPUs (AMD EPYC).", "r²SCAN relaxation (10 atoms, 288 k-points, spin-polarised, 5 steps): 14 s on 16 vCPUs (AMD EPYC).", "r²SCAN single point, 6 runs (10 atoms, spin-polarised): from 15 s (324 k-points, light settings) to 34 s (676 k-points) on 4 vCPUs (AMD EPYC), summing to 2.2 min.", "r²SCAN single point, 11 runs (spin-polarised): from 9 s (20 atoms, 196 k-points, light settings) to 1.8 min (40 atoms, 288 k-points) on 16 vCPUs (AMD EPYC), summing to 7.3 min.", "r²SCAN single point with band energies (20 atoms, 576 k-points, bands at 126 k-points, spin-polarised): 98 s on 16 vCPUs (AMD EPYC).", "Together these used 2.7 vCPU-hours."]}}